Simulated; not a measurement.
{"formula": "C24H16Cu2FeI4N8", "space_group": "P-1", "property": "band gap under pressure", "method": {"name": "r²SCAN+rVV10, from cells of slightly less and more volume with the shape and atoms relaxed, at 0 K", "program": "dft", "known_error": "In our tests of r²SCAN on nine mostly stiff crystals without moments, the gap's dE/d ln V was on average 1.0 eV from the measured one and its dE/dP 7 meV per GPa, though a soft crystal's error per GPa can be many times that."}, "notes": ["Its molecules, chains or layers are only weakly bound to one another, so the modulus, and any slope per GPa, is rough.", "The slopes leave out spin–orbit coupling, which can change them.", "The remaining notes are on the crystal's structure and ground state.", "r²SCAN+rVV10 puts Cu's and Ag's filled d levels too high, so such a compound's gap is typically 0.6 to 1.1 eV too narrow, and can close."], "caution": "Some of these results are doubtful; see the notes after them.", "structure": {"cell": {"a": 7.878, "b": 8.448, "c": 10.18, "alpha": 91.17, "beta": 91.51, "gamma": 92.11}, "sites": [["Cu", "2i", 0.487, 0.7226, 0.8223], ["Fe", "1a", 0, 0, 0], ["C", "2i", 0.0186, 0.5608, 0.1961], ["C", "2i", 0.0287, 0.6818, 0.1067], ["C", "2i", 0.0365, 0.4071, 0.6783], ["C", "2i", 0.0592, 0.1355, 0.7405], ["C", "2i", 0.0754, 0.2523, 0.6471], ["C", "2i", 0.2889, 0.8212, 0.8732], ["C", "2i", 0.2935, 0.1823, 0.1465], ["C", "2i", 0.4197, 0.7176, 0.3635], ["C", "2i", 0.4427, 0.3728, 0.8661], ["C", "2i", 0.4363, 0.5596, 0.3291], ["C", "2i", 0.4622, 0.2127, 0.8404], ["C", "2i", 0.4681, 0.8349, 0.2773], ["N", "2i", 0.0096, 0.1681, 0.8633], ["N", "2i", 0.1762, 0.8902, 0.916], ["N", "2i", 0.172, 0.1173, 0.1003], ["N", "2i", 0.4948, 0.486, 0.784], ["H", "2i", 0.0542, 0.4421, 0.1684], ["H", "2i", 0.0491, 0.5007, 0.6078], ["H", "2i", 0.0703, 0.661, 0.0079], ["H", "2i", 0.0881, 0.0139, 0.7191], ["H", "2i", 0.3826, 0.4125, 0.9549], ["H", "2i", 0.3937, 0.4663, 0.3931], ["H", "2i", 0.4204, 0.126, 0.9106], ["H", "2i", 0.4541, 0.9595, 0.3001], ["I", "2i", 0.1602, 0.199, 0.4583], ["I", "2i", 0.3315, 0.7688, 0.552]], "relaxed_in": "r²SCAN+rVV10", "starting_structure": "a measured one from the Crystallography Open Database"}, "values": {"gap_slope_with_pressure_meV_per_GPa": 30.4, "gap_slope_with_log_volume_eV": -0.56, "least_direct_gap_slope_with_log_volume_eV": -0.14, "hydrostatic_bulk_modulus_GPa": 18.5}, "ground_state": {"method": "r²SCAN+rVV10", "program": "dft", "energy_above_hull_meV_per_atom": 332, "band_gap_eV": 1.85, "band_gap_with_spin_orbit_eV": 1.84, "magnetic_order": "none"}, "notes_on_the_results": {"notes": ["With 2% less and more volume (steps of 0.02 in ln V), and the shape and atoms relaxed, the pressure changes by +0.41 and −0.33 GPa, which is a bulk modulus of 18.5 GPa. Each 1% of volume changes a by 0.35%, b by 0.27% and c by 0.36%, and the angles too.", "The r²SCAN+rVV10 gap changes by +8 meV when squeezed and by −15 meV when stretched, so dE/d ln V is −0.56 eV and dE/dP is 30.4 meV per GPa. The two sides differ, so that slope is rough.", "The least direct gap changes by +1 meV when squeezed and by −5 meV when stretched, so its dE/d ln V is −0.14 eV and its dE/dP is 7.6 meV per GPa. The two sides differ, so that slope is rough.", "A slope of under 1 eV in the volume is within the method's error, so even its sign is unsure.", "The remaining notes are on the crystal's structure and ground state.", "Its volume ends 10% smaller and its cell's a ends 6% shorter than in the measured structure from which it began. The calculation leaves out thermal and zero-point expansion.", "An atom of Fe has a shortest bond of 1.91 Å, against 2.17 in the starting structure. So it may have ended in a lower spin state than the real crystal's, and then the structure, moments and gap aren't the real one's."]}, "run_times": {"this_property": ["r²SCAN+rVV10 relaxation in a fixed cell, 11 runs (55 atoms, 60 k-points): from 85 s (4 steps) to 5.5 min (7 steps) on 16 vCPUs, summing to 30 min.", "r²SCAN+rVV10 single point with band energies, 3 runs (55 atoms, 18 k-points): from 40 s (bands at 62 k-points) to 65 s (bands at 56 k-points) on 16 vCPUs (Intel Xeon), summing to 2.8 min.", "Together these used 8.8 vCPU-hours."]}}